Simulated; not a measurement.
{"subject": "Diffusion of one Cu adatom on Ni(111)", "series": ["Adatoms on Ni(111), in which the adatom changes", "Cu adatoms on metals' close-packed faces, in which the substrate's metal changes"], "substrate": "The cell has Ni₆₄ and one adatom, in 10.05 × 10.05 Å at 60°, and is 22.0 Å high. It was cut from the fcc crystal (a = 3.554 Å in RPBE), with close-packed rows along x, and its lowest 32 atoms are held. In RPBE the slab's moments of over 0.3 μB are all parallel. The clean slab was relaxed in each semilocal method, also from one random shake, which found nothing lower by over 0.02 eV. No other reconstruction was tried, whatever the real face does.", "method": {"RPBE": "Plane-wave PAW in the DFT code, with a cutoff of 420 eV (the middle of a smooth one), 3 × 3 k-points centred on Γ, Gaussian smearing of 0.15 eV extrapolated to zero, and a dipole correction. Spin is collinear, with a free moment. Each site and saddle is converged to 0.03 eV/Å on DFT's own forces, and each saddle's DFT curvature along its path is negative or nearly zero, unless a doubt says otherwise. Forces had an SCF tolerance of 1e-6 eV an atom, which is looser than the default. Each energy had the default, and the program's search for lower electronic states. In a magnetic slab that search keeps the order of the slab's moments.", "r²SCAN+rVV10": "Converged in the same way at its own lattice constant (-2.5%), with a cutoff of 510 eV. Its points began at RPBE's, and it had no search of its own for other sites or paths.", "search": "The learned potential PET-OMat-S v1.0.0, corrected to this case's 9 RPBE points, proposed the structures. From 6 unlike places it found 2 sites and traced 1 path between sites, and 4 exchanges with one surface atom, of which DFT followed the lowest if it came within about 0.6 eV of the hops. Every energy here is DFT's, but which sites a saddle joins, and the stability of each point in other directions, rest on that corrected potential. An exchange that DFT didn't follow can still end far below the adatom's lowest site.", "left_out": "The energies have no zero-point or thermal part, and no spin–orbit coupling. The cell is neutral, and the surface has no defects but those named."}, "known_errors": ["Against 87 measured barriers on flat faces, mostly of metals, r²SCAN+rVV10's median error is 26% (0.08 eV), more often too high than too low, which misses our mark of 20%. Between cases that share an adatom or a substrate and differ by over 0.1 eV, it has the right order in 169 of 186 pairs, with a mean error of 47% of the mean difference. The measurements have errors too, and those of different laboratories sometimes differ severalfold. On the 67 that all three have, the median errors are 25% in r²SCAN+rVV10, 26% in PBEsol and 19% in RPBE.", "Against 26 measured adsorption energies of metal atoms, nearly all on metals, r²SCAN+rVV10's median error is 26% (0.53 eV; always guessing the measured median gives 15%), and it binds too strongly in 21. That misses our mark of 10%.", "A harder search from other starts, begun on another potential, was made for 24 random cases of this sort. It changed none of 31 barriers by over 0.03 eV, and 2 more had a value in only one of the searches. Rearranged structures are only met by chance, and it met one over 0.1 eV below the usual search's lowest in 1 of those cases. In one its lowest site was 1.6 eV (20%) higher.", "In 15 random cases on flat metals, two more layers with a finer k-mesh and more vacuum changed barriers by a mean of 0.01 eV (2% of their mean size) and at most 0.03 eV, and adsorption energies by a mean of 0.04 eV (1% or less of their mean size) and at most 0.14 eV. In 1 case the larger cell gave no barrier. In one more the two cells' lowest sites were unlike structures, 2.8 eV apart.", "In 11 random cases on flat metals, a wider cell changed barriers by a mean of 0.01 eV (3% of their mean size) and at most 0.07 eV, and adsorption energies by a mean of 0.04 eV (1% of their mean size) and at most 0.11 eV. In one more the two cells' lowest sites were unlike structures, 1.1 eV apart."], "meanings": "An adsorption energy is from the clean slab and the free atom, and is negative where the atom binds. A barrier for hopping is the highest saddle on the lowest route that was found from the adatom's lowest site to a copy of it, less that site's energy. A structure counts as rearranged, and not as a site, if an atom of the slab has left its place, or if the adatom lies over 2 Å below where it would touch the slab from above (by covalent radii).", "energies_eV": {"barrier for hopping, in the easiest direction": {"RPBE": 0.065, "r²SCAN+rVV10": 0.085}, "adsorption energy": {"RPBE": -2.529, "r²SCAN+rVV10": -3.356}}, "rates_per_second": {"about": "At 25, 100, 250 and 400 °C, for crossing one copy of that saddle from the site that its barrier counts from, by transition-state theory with no tunnelling or recrossing. Every method takes RPBE's prefactors, which treat the adatom alone, on a held slab, as a quantum harmonic oscillator. The prefactors haven't been checked against measurements, and an error of 0.1 eV in a barrier changes a rate 49-fold at 25 °C and 5.6-fold at 400 °C.", "hopping, in the easiest direction": {"prefactor": "1.7e12, 1.7e12, 1.7e12, 1.7e12 (from vibrations of 2.3, 2.4 and 5.3 THz at the site, and 3.1 and 5.4 THz across the saddle)", "RPBE": "1.4e11, 2.3e11, 4.1e11, 5.7e11", "r²SCAN+rVV10": "6.4e10, 1.2e11, 2.6e11, 4.0e11"}}, "routes_in_RPBE": {"barrier for hopping, in the easiest direction": "Routes of this height span the whole plane. On the corrected potential one of them has 2 moves, of 1.5 and 1.5 Å, and advances by (-1.3, 2.2) Å."}, "sites_and_saddles_in_RPBE": {"lowest site": {"place": "an fcc hollow (above no atom of the second layer)", "nearest_neighbours_A": "3 Ni at 2.41", "height_over_the_clean_slab's_outermost_atom_A": 1.9, "most_displaced_atom_of_the_slab": "Ni, by 0.03 Å", "adatom's_Bader_charge_e": 0.07, "adatom's_Hirshfeld_moment_muB_along_the_top_layer's": 0.04, "change_in_the_work_function_eV": -0.41, "atoms_around_the_adatom_A": "Cu 0.00 0.00 0.00; Ni 0.00 1.48 -1.90; Ni -1.28 -0.74 -1.90; Ni 1.28 -0.74 -1.90; Ni -2.51 1.45 -1.88; Ni 2.51 1.45 -1.88; Ni 0.00 -2.90 -1.88; Ni -1.25 0.72 -3.93; Ni 1.26 0.72 -3.93; Ni 0.00 -1.45 -3.93"}, "saddle of the hop": {"energy_over_the_lowest_site_eV": 0.065, "place": "a bridge", "nearest_neighbours_A": "2 Ni at 2.35, 1 Ni at 2.80", "height_over_the_clean_slab's_outermost_atom_A": 1.91, "most_displaced_atom_of_the_slab": "Ni, by 0.07 Å", "adatom's_Bader_charge_e": 0.08, "adatom's_Hirshfeld_moment_muB_along_the_top_layer's": 0.04, "change_in_the_work_function_eV": -0.4, "adatom's_rough_share_of_the_motion_along_the_path": 0.98, "atoms_around_the_adatom_A": "Cu 0.00 0.00 0.00; Ni 0.68 1.12 -1.95; Ni -0.63 -1.15 -1.95; Ni -1.82 1.05 -1.84; Ni 1.88 -1.09 -1.85; Ni -3.12 -1.11 -1.90; Ni -0.60 3.26 -1.90; Ni 0.66 -3.29 -1.90; Ni 3.18 1.07 -1.90; Ni -0.60 0.35 -3.94"}, "other site 1": {"energy_over_the_lowest_site_eV": 0.017, "place": "an hcp hollow (above an atom of the second layer)", "nearest_neighbours_A": "3 Ni at 2.41", "height_over_the_clean_slab's_outermost_atom_A": 1.91, "most_displaced_atom_of_the_slab": "Ni, by 0.03 Å", "adatom's_Bader_charge_e": 0.07, "adatom's_Hirshfeld_moment_muB_along_the_top_layer's": 0.04, "change_in_the_work_function_eV": -0.4, "atoms_around_the_adatom_A": "Cu 0.00 0.00 0.00; Ni -1.28 0.74 -1.91; Ni 1.28 0.74 -1.91; Ni 0.00 -1.48 -1.91; Ni 0.00 2.90 -1.89; Ni -2.51 -1.45 -1.89; Ni 2.51 -1.45 -1.89; Ni 0.00 0.00 -3.94"}}, "clean_surface": {"work_function_eV": {"RPBE": 4.86, "r²SCAN+rVV10": 4.98}, "top_layer's_d_band_centre_from_the_Fermi_level_eV": {"RPBE": {"Ni": -1.41}}, "largest_Hirshfeld_moment_of_an_atom_muB": {"RPBE": 0.71, "r²SCAN+rVV10": 0.84}}, "free_atom": {"moment_muB": {"RPBE": 1.0, "r²SCAN+rVV10": 1.0}}, "run_times": ["r²SCAN+rVV10 relaxation of a bulk metal in the DFT code (1 atoms): 9 s on 8 vCPUs (AMD EPYC).", "r²SCAN+rVV10 relaxation of a clean slab (64 atoms): 390 s on 16 vCPUs (AMD EPYC).", "RPBE relaxation of a bulk metal in the DFT code (1 atoms): 8 s on 8 vCPUs (AMD EPYC).", "RPBE relaxation of a clean slab, 2 runs (64 atoms): 31 to 157 s each on 16 vCPUs (AMD EPYC).", "search for sites and paths on the learned potential PET-OMat-S v1.0.0 (65 atoms): 191 s on 8 vCPUs (AMD EPYC).", "RPBE single points that steer the search in the DFT code, 3 runs (65 atoms): 112 to 208 s each on 16 vCPUs (AMD EPYC 9755, Intel Xeon).", "search for sites and paths on the learned potential PET-OMat-S v1.0.0, corrected to the DFT points so far, 2 runs (65 atoms): 154 to 163 s each on 8 vCPUs (AMD EPYC).", "RPBE points that settle a minimum, and its search for lower states, in the DFT code, 2 runs (65 atoms): 175 to 210 s each on 16 vCPUs (AMD EPYC, Intel Xeon).", "RPBE points that settle a saddle, and its search for lower states, in the DFT code (65 atoms): 271 s on 16 vCPUs (Intel Xeon).", "RPBE single point of a clean slab, with the search for lower states, in the DFT code (64 atoms): 146 s on 16 vCPUs (AMD EPYC).", "RPBE states of a free atom in the DFT code (1 atoms): 11 s on 8 vCPUs (AMD EPYC).", "RPBE single points for the adatom's vibrations in the DFT code, 2 runs (65 atoms): 288 to 333 s each on 16 vCPUs (AMD EPYC, Intel Xeon).", "r²SCAN+rVV10 single point of a clean slab, with the search for lower states, in the DFT code (64 atoms): 299 s on 16 vCPUs (AMD EPYC).", "r²SCAN+rVV10 states of a free atom in the DFT code (1 atoms): 30 s on 8 vCPUs (AMD EPYC).", "r²SCAN+rVV10 points that settle a minimum, and its search for lower states, in the DFT code, 2 runs (65 atoms): 520 to 1,295 s each on 16 vCPUs (Intel Xeon).", "r²SCAN+rVV10 points that settle a saddle, and its search for lower states, in the DFT code (65 atoms): 491 s on 16 vCPUs (AMD EPYC)."]}